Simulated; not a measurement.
{"formula": "Ti2SnO6", "space_group": "P-31m", "property": "point defect", "of": {"defect": "Al on Ti's site"}, "method": {"name": "r²SCAN supercell at one k-point, searched from several starting structures in PBEsol, relaxed in VASP, given its energies by single points in our DFT code, corrected for its size, and set against HSE06's band edges", "program": "VASP 6.6.1 for the supercells' structures, with our DFT code for their energies, our DFT code for the band edges and the permittivity, and pydefect 0.10.1 for the correction", "known_error": "Twenty-four acceptors' levels were 0.26 eV from measured ones on average, and mostly too deep, and localised holes were up to 0.8 eV too deep; formation energies were 0.5 eV off for Schottky and Frenkel pairs, nearly all in halides, and a like calculation of neutral oxygen vacancies was 0.8 eV off. All those tests but the oxygen vacancies' had VASP's energies for the supercells, and not our DFT code's. The cells weren't relaxed again in our DFT code, which would usually change the energies only slightly. A capture's relaxation and emission peak are more sensitive to that."}, "notes": ["Charges from +1 to −1 were calculated, in a supercell of 72 atoms whose images lie 10.0 Å apart. There, at one mean-value k-point, away from Γ, VASP relaxed nine defect structures with PBEsol, and then, with r²SCAN, the best at each charge that the defect held. A relaxation stops, often at its first step in the second functional, once it is predicted to gain under 4 meV more in the first or 8 meV in the second, and that gain is counted. One that runs out of steps may have up to 50 meV left. The size correction (after Kumagai and Oba) uses a static permittivity of 18 to 58 by axis.", "Only the nearest neighbours are listed, so longer bonds may be left out. In such a compound of Ti, HSE06's gap may be too wide as well as too narrow, and the levels' depths err with it. The edges' error also passes into the formation energies of charged states, and of those with a shallow or localised carrier.", "The remaining notes are on the crystal's structure and ground state.", "The gap in r²SCAN is typically 20 to 30% too narrow, by our tests."], "caution": "Some of these results are doubtful; see the notes after them.", "values": {"host_band_gap_eV": 3.47, "stable_charges": [0, -1], "further_charges_may_be_stable": true, "transition_levels": [{"charges": "0/-1", "above_valence_band_eV": 0.87, "below_conduction_band_eV": 2.61, "kind": "hole localised at the defect"}], "formation_energy_with_fermi_level_at_valence_band_top_eV": {"+1": 2.61, "0": 1.67, "-1": 2.53}, "formation_energy_with_fermi_level_in_mid_gap_eV": 0.79, "growth_for_these_energies": {"favours_the_defect": "most", "chemical_potentials_from_elements_at_0_K_eV": {"Al": -6.62, "Ti": -7.78}, "in_equilibrium_with": ["the phases into which the crystal would decompose, in its place", "O₂ gas at 1000 K and 1 bar", "solid TiO₂ from the Materials Project", "solid Al₂O₃ from the Materials Project"]}, "unpaired_electrons": {"0": 1, "-1": 0}, "capture_of_a_carrier": {"charge_before": 0, "captures": "electron", "zero_phonon_line_eV": 2.61, "relaxation_energy_eV": 1.08, "mean_phonon_energy_meV": 56, "huang_rhys_factor": 19.3, "classical_barrier_to_nonradiative_capture_eV": 0.55, "emission_peak_if_radiative_eV": 1.53, "emission_width_at_300_K_eV": 0.65}}, "structure": {"cell": {"a": 5.012, "c": 4.449}, "sites": [["Ti", "2c", "1/3", "2/3", 0], ["Sn", "1b", 0, 0, 0.5], ["O", "6k", 0.3435, 0, 0.2356]], "relaxed_in": "r²SCAN", "starting_structure": "a calculated one from the Alexandria database"}, "ground_state": {"method": "r²SCAN", "program": "our DFT code", "energy_above_hull_meV_per_atom": 45, "magnetic_order": "none"}, "notes_on_the_results": {"notes": ["Aligned by the mean electrostatic potential, HSE06's valence-band top lies 0.69 eV below r²SCAN's, and its conduction-band bottom 0.39 eV above r²SCAN's, whose gap is 2.39 eV with the supercell's settings. These values leave out spin–orbit coupling, which hardly changes the ground state's gap. Unless it is said below, a deep level stays put while those edges move, so its depth changes by that edge's shift.", "The formation energies and levels are from single points in our DFT code with r²SCAN, at the same k-point, on the structures that VASP relaxed: the perfect cell's and the defect's at charges of +1 and −1, and also as the trapped hole distorts it. The elements' energies are our DFT code's too, as the chemical potentials are. The structures, the spins, the orbitals that decide which states count and the relaxation that follows a capture are VASP's. So are r²SCAN's own gap and band edges above, and the energy by which the perfect crystal traps a carrier, which therefore compares only roughly with the energies here.", "At the level (0/−1) the hole is localised on a single O (one with 1 Al, 1 Sn and 1 Ti neighbours). Its energy is taken from the orbital that it empties, in the distorted cell with that orbital filled, since r²SCAN would spread it out, and moves with the valence-band top from r²SCAN to HSE06. It isn't known whether the defect can turn positive, since no starting structure put a second hole into the first one's distortion.", "At a charge of −1, it has 6 O at 1.92 Å, where Ti had 6 O at 1.95 Å. At a charge of 0 the defect has the localised hole. 70% of its orbital is on one O, with 9% on another O nearby. The first O's bond to Al, of 1.91 Å, lengthens by 0.02 Å, its bond to Ti, of 1.92 Å, lengthens by 0.24 Å, and its bond to Sn, of 2.07 Å, lengthens by 0.07 Å.", "These energies put the crystal 45 meV per atom above its competing phases of other formulas, so it is taken as level with them, which narrows the chemical potentials' range or fixes them.", "At a charge of 0 the defect can capture an electron from the conduction-band bottom, which frees 2.61 eV. The atoms then move, by 2.1 amu^½ Å in mass-weighted distance, and give 1.08 eV to phonons, so the emission peaks at 1.53 eV. Of that relaxation, 0.33 eV is the correction for the cell's size, mostly for the ions' polarisation beyond it. The motion and its forces are only those within the cell. By the forces that set off that motion, the phonons' mean energy is 56 meV, and so the Huang–Rhys factor is 19. That makes the band 0.58 eV wide at half its height in the cold, and 0.65 eV at 300 K. The two states' parabolas cross 0.55 eV up, which is the classical barrier to capture without light. Any error in HSE06's gap passes into these energies. Stiff modes rule the phonons' mean energy, so the Huang–Rhys factor is a lower bound. In our tests in GaN, this method's emission peaks were 0.15 to 0.9 eV too low.", "By this method a hole also traps itself in the perfect crystal, by 0.49 eV, so no more than the rest of its depth binds it to the defect.", "O₂ is taken as no richer than at 1000 K and 1 bar, and all else is at 0 K. With the Fermi level less than 0.94 eV below the conduction-band bottom its energy is below zero, so it would form until it had pushed the Fermi level back."]}, "run_times": {"this_property": ["Our DFT code, r²SCAN single point, 5 runs: from 5 s (9 atoms, 5×5×5 k-mesh) to 47 s (72 atoms, 1 k-point) on 4 vCPUs (Intel Xeon), summing to 2.1 min.", "Our DFT code, HSE06 single point with band energies (9 atoms, 5×5×5 k-mesh, bands at 5 k-points): 22 s on 16 vCPUs (AMD EPYC).", "Our DFT code, r²SCAN single point with band energies, 2 runs (9 atoms, 252 k-points): 5 s (bands at 4 k-points) and 16 s (bands at 18 k-points) on 4 vCPUs (Intel Xeon).", "Our DFT code, r²SCAN DFPT Γ-point phonons, permittivity and Born charges with their ground state (9 atoms, 150 k-points, further k-points of its own for the field's response): 42 s on 4 vCPUs (Intel Xeon 6975P-C).", "pydefect, finite-size charge corrections, 13 runs: 2 to 4 s each on 4 vCPUs, summing to 29 s.", "Its runs, timed or not, include those on the perfect crystal, and any on an element, but not those behind its hull of competing phases."]}}